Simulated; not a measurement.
{"formula": "LaRh2Ga3", "space_group": "Cmcm", "property": "relaxed structure and formation energy", "method": {"name": "r²SCAN", "program": "dft", "known_error": "On alloys and other crystals with few anions or none in our tests, it missed measured formation enthalpies by 0.05 eV per atom and volumes by 1.5% on average. Its competing phases and elements may have used any of our builds. Put on one zero, their energies agreed within 0.13 meV per atom in nine of ten, but about one magnetic run in fifty ended in another state."}, "notes": ["A learned potential took the relaxation's first steps, and DFT finished it. No distortion of lower symmetry was looked for, except any that an order of spins or orbitals brings, so the crystal may be unstable against one.", "The hull is built from a list of measured and predicted phases of these elements, in the same method. Most of those were relaxed by a learned potential and then loosely by DFT, which in a few left the potential's cell as it was.", "In our tests the cohesive energies of 22 transition metals missed by 0.4 eV per atom on average, and a compound carries its elements' errors in proportion.", "The states at the Fermi level are averaged over about 0.1 eV.", "A label such as Ga1 counts that element's sites, in the structure's order.", "The formation energy is relative to double hcp La, fcc Rh and α-Ga.", "Our list of phases has no other structure of this formula, so none was compared."], "values": {"formation_energy_eV_per_atom": -0.828, "energy_above_hull_meV_per_atom": 12, "cohesive_energy_eV_per_atom": 4.72, "band_gap_eV": 0.0, "states_at_fermi_level_per_eV_per_atom": 0.48, "unenhanced_sommerfeld_coefficient_mJ_per_K2_per_mol_of_atoms": 1.12, "density_g_per_cm3": 8.42, "volume_Å3_per_atom": 18.2, "magnetic_order": "none", "dimensions_of_bonding": 3, "is_polar": false, "nearest_neighbours_Å": {"Rh–Ga": 2.47, "La–Ga": 3.11}, "neighbours": {"La": "11 Ga at 3.11 to 3.65 Å, 8 Rh (4 at 3.43 and 4 at 3.68 Å) and 2 La at 3.73 Å", "Rh": "6 Ga (2 at 2.47, 2 at 2.52 and 2 at 2.64 Å), 2 Rh at 2.82 Å and 2 La at 3.43 Å", "Ga1": "4 Rh at 2.52 Å, 4 Ga (2 at 2.54 and 2 at 2.94 Å) and 1 La at 3.11 Å", "Ga2": "4 Rh (2 at 2.47 and 2 at 2.64 Å), 1 Ga at 2.54 Å and 4 La (1 at 3.30, 2 at 3.37 and 1 at 3.42 Å) [2 more Ga at 3.18 Å]"}, "lowest_mixture_of_other_formulas": [{"formula": "La2Rh3Ga5", "space_group": "Ibam", "share_of_atoms": 0.833, "formation_energy_eV_per_atom": -0.862, "structure_is_from": "Alexandria"}, {"formula": "RhGa", "space_group": "Pm-3m", "share_of_atoms": 0.167, "formation_energy_eV_per_atom": -0.727, "structure_is_from": "the Materials Project"}], "energy_above_that_mixture_meV_per_atom": 12}, "structure": {"cell": {"a": 9.848, "b": 7.852, "c": 5.648}, "sites": [["La", "4c", 0, 0.1548, 0.25], ["Rh", "8e", 0.2919, 0, 0], ["Ga", "4c", 0, 0.5513, 0.25], ["Ga", "8g", 0.1806, 0.7825, 0.25]], "relaxed_in": "r²SCAN", "before_relaxation": {"source": "a calculated one from the Alexandria database", "space_group": "Cmcm", "cell": {"a": 9.759, "b": 7.984, "c": 5.708}, "sites": [["La", "4c", 0, 0.1512, 0.25], ["Rh", "8e", 0.2875, 0, 0], ["Ga", "4c", 0, 0.5402, 0.25], ["Ga", "8g", 0.1755, 0.782, 0.25]]}}, "notes_on_the_results": {"notes": ["The relaxed crystal is itself among the listed phases, one from Alexandria.", "No lower state came from starting with parallel or opposed spins."]}, "run_times": {"relaxation_and_ground_state": ["The learned potential PET-MAD, first guess at the structure, which DFT may not use (12 atoms): 12 s on 4 vCPUs (AMD EPYC).", "r²SCAN single point, 8 runs (12 atoms): from 15 s (160 k-points, light settings) to 42 s (160 k-points, spin-polarised, light settings) on 4 vCPUs (AMD EPYC), summing to 3.4 min.", "r²SCAN single point, 4 runs: from 6 s (12 atoms, 420 k-points) to 22 s (24 atoms, 96 k-points, spin-polarised, light settings) on 16 vCPUs (AMD EPYC), summing to 50 s.", "r²SCAN relaxation, 2 runs (12 atoms): 14 s (180 k-points, 6 steps) and 18 s (420 k-points, 4 steps) on 16 vCPUs (AMD EPYC).", "r²SCAN single point with band energies (12 atoms, 200 k-points, bands at 197 k-points): 9 s on 16 vCPUs (AMD EPYC).", "Together these used 39 vCPU-minutes."]}}